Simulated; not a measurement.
{"formula": "La3Ge6N11", "space_group": "P4bm", "property": "vacancy", "of": {"defect": "Ge vacancy", "site": ["Ge", "4c", 0.3811, 0.8811, 0.063], "charge": 0}, "method": {"name": "r²SCAN supercell, relaxed in a fixed cell", "program": "dft", "known_error": "In 25 pure metals the vacancy's energy was 0.3 eV from the measured one on average and up to 1.1 eV off, and five vacancies other than O's in compounds with a gap were 0.2 to 1.1 eV too low; no alloy or metallic compound was checked, and of magnetic compounds only two oxides, whose O vacancies were 0.3 and 0.9 eV too high."}, "notes": ["It is in a supercell of 80 atoms that repeats every 10.2 Å.", "In the compound the chemical potential of Ge is at most its element's, and wherever it is lower, the vacancy costs less by as much.", "Only the neutral defect was calculated, though in a crystal with a gap a charged one may cost less.", "An element's sites are numbered in the order in which the structure lists them.", "The remaining notes are on the crystal's structure and ground state.", "The gap in r²SCAN is typically 20 to 30% too narrow, by our tests."], "structure": {"cell": {"a": 10.536, "c": 5.115}, "sites": [["La", "2a", 0, 0, 0], ["La", "4c", 0.1797, 0.6797, 0.0108], ["Ge", "4c", 0.3811, 0.8811, 0.063], ["Ge", "8d", 0.079, 0.2084, 0.547], ["N", "2b", 0.5, 0, 0.1143], ["N", "4c", 0.3487, 0.8487, 0.7108], ["N", "8d", 0.0788, 0.2214, 0.1877], ["N", "8d", 0.0804, 0.8177, 0.678]], "relaxed_in": "r²SCAN", "starting_structure": "a guess, made by putting other elements into another crystal's structure, and relaxing or resizing it with learned potentials"}, "values": {"formation_energy_with_its_atom_put_in_its_element_eV": 4.78, "element_as": "Ge (space group Fd-3m)", "change_of_net_moment_muB": 0.0}, "ground_state": {"method": "r²SCAN", "program": "dft", "energy_above_hull_meV_per_atom": 0, "magnetic_order": "none"}, "notes_on_the_results": {"notes": ["Of the sites that DFT relaxed, the cheapest is Ge1. With no atom moved, it would take 9.77 eV in a run without spin, and perhaps far less with spin.", "Relaxing moves the nearest atoms: 4 N by 0.03 to 1.13 Å inwards. That counts only the distance from the site, and the whole move is up to 2.32 Å. The distances that shorten by 0.4 Å or more, to under 3.6 Å, are 1 N–N from 3.06 to 1.27 Å, 1 La–N from 3.82 to 2.67 Å, 1 N–N from 3.07 to 1.39 Å, 1 N–N from 2.89 to 1.39 Å, 1 La–N from 4.80 to 3.29 Å, 1 Ge–N from 3.88 to 2.66 Å and 10 more, which may include new bonds.", "The crystal's gap in r²SCAN is 3.44 eV, and the vacancy leaves 2.0 electrons in it, about 0.7 eV above the valence band, and 2.0 empty states in it, about 2.4 eV above the valence band. Further empty levels lie down to about 0.3 eV under the conduction band.", "A learned potential (PET-OMat) gave DFT its first guess. It also pushed the atoms around this vacancy to look for other minima, and the lowest that it reached in that way led DFT to a higher form. Nine further starting structures for DFT, on one of the sites, had a new bond or two between the vacancy's anions, or one anion moved into the empty site. One of the first kind gave the lowest form. Such a starting structure might lower another site too. Also relaxed: Ge1 from a starting structure with an anion in the empty site, 0.67 eV higher (its largest move is N's 2.03 Å, its shortest new contact is N–N at 1.51 Å and its highest filled level lies about 0.9 eV above the valence band); Ge1 from a starting structure with bonded anions, 0.70 eV higher (its largest move is N's 1.39 Å, its shortest new contact is N–N at 1.15 Å and its highest filled level lies about 0.5 eV above the valence band); Ge1 from a pushed guess, 0.71 eV higher (its largest move is N's 1.99 Å, its shortest new contact is N–N at 1.31 Å and its highest filled level lies about 0.4 eV above the valence band); Ge1 from a starting structure with bonded anions, 0.80 eV higher; Ge1 from a starting structure with bonded anions, 0.99 eV higher; Ge1 from a starting structure with bonded anions, 1.10 eV higher; Ge1 from a starting structure with an anion in the empty site, 1.82 eV higher; Ge1 from a starting structure with an anion in the empty site, 1.87 eV higher; Ge1 from a starting structure with bonded anions, 2.30 eV higher; Ge1 from the undistorted crystal, 2.72 eV higher. A further site was relaxed only with that potential, which can't rule out Ge2."]}, "run_times": {"this_property": ["The learned potential PET-OMat, relaxations of a supercell with a vacancy (79 atoms, 2 defect positions): 83 s on 16 vCPUs (AMD EPYC).", "r²SCAN relaxation in a fixed cell, 13 runs (4 k-points): from 20 s (80 atoms, 6 steps) to 92 s (79 atoms, 13 steps) on 16 vCPUs, summing to 11 min.", "r²SCAN single point, 25 runs (79 atoms): from 17 s (4 k-points, spin-polarised) to 2.4 min (3×3×3 k-mesh) on 16 vCPUs, summing to 15 min.", "r²SCAN single point, 3 runs: from 12 s (40 atoms, 8 k-points) to 36 s (40 atoms, 54 k-points) on 4 vCPUs (AMD EPYC), summing to 82 s.", "Together these used 7.2 vCPU-hours.", "Its runs, timed or not, include those on the perfect crystal, but not any shared ones behind its element's energy."]}}